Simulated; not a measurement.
{"formula": "C22H12N2", "space_group": "P2_1/c", "property": "orbital make-up of the electronic states", "method": {"name": "r²SCAN+rVV10, with Löwdin's projections of the states", "program": "our DFT code", "known_error": "In our tests on 61 crystals, our DFT code and VASP agreed within 0.05 eV on a centre and 1 point on a share nine times in ten, but another choice of orbitals often changes a share by 10 to 60% of itself, and typically moves a centre by 0.1 eV, or by 0.3 for an early metal's d and 0.7 for a metal's p."}, "notes": ["Our DFT code projects the states on free atoms' orbitals, made orthogonal by Löwdin's method, and our own script averages over energy, so counts and shares are approximate.", "A shell's centre is the mean energy of the middle 80% of its filled states, over all its element's atoms, and its marks are the means around their 10% and 90% points. Its count includes its share of the bonds, so a formally empty shell has one too.", "What a shell has below the lowest energy that is counted, as in the 2s bands of N, O and F, is left out, so its count can be short.", "Energies are from the valence-band top, and states are counted down to −12 eV. A shell may have gaps between its marks, so its centre is a mean and needn't be a level. Weight in a distant band can pull a mark far out, and the centre too.", "The shares of the highest filled and the lowest empty state are means over any states that are degenerate with them. Those within 0.3 eV can differ, since a flatter band nearby can outweigh that state.", "The rest of the states lies in shells that aren't named, such as most elements' outer s, or in no orbital, as between the atoms."], "caution": "The crystal's structure or ground state is in some doubt; see the notes after the results.", "structure": {"cell": {"a": 3.684, "b": 25.233, "c": 8.166, "beta": 112.29}, "sites": [["C", "4e", 0.0782, 0.0674, 0.1505], ["C", "4e", 0.1146, 0.1625, 0.1311], ["C", "4e", 0.0709, 0.0227, 0.5433], ["C", "4e", 0.2002, 0.0642, 0.6208], ["C", "4e", 0.2425, 0.1164, 0.2243], ["C", "4e", 0.1818, 0.6606, 0.5405], ["C", "4e", 0.248, 0.1604, 0.6258], ["C", "4e", 0.209, 0.5646, 0.5163], ["C", "4e", 0.3626, 0.1116, 0.7087], ["C", "4e", 0.3244, 0.707, 0.641], ["C", "4e", 0.3434, 0.6111, 0.6158], ["H", "4e", 0.0247, 0.1619, 0.4929], ["H", "4e", 0.1801, 0.0317, 0.2279], ["H", "4e", 0.2351, 0.201, 0.1837], ["H", "4e", 0.2012, 0.745, 0.5835], ["H", "4e", 0.3376, 0.5269, 0.5722], ["H", "4e", 0.4708, 0.1169, 0.3556], ["N", "4e", 0.3996, 0.2072, 0.6986]], "relaxed_in": "r²SCAN+rVV10", "starting_structure": "a measured one from the Crystallography Open Database"}, "values": {"filled_shells": {"C 2p": {"electrons_per_atom": 2.7, "centre_eV": -5.2, "lower_mark_eV": -9.9, "upper_mark_eV": -1.4}, "H 1s": {"electrons_per_atom": 0.7, "centre_eV": -6.23, "lower_mark_eV": -10.0, "upper_mark_eV": -3.5}, "N 2p": {"electrons_per_atom": 3.4, "centre_eV": -3.72, "lower_mark_eV": -8.2, "upper_mark_eV": -1.2}}, "shares_within_0.3_eV_of_the_valence_band_top_percent": {"C 2p": 96, "N 2p": 3, "the rest": 1}, "shares_within_0.3_eV_of_the_conduction_band_bottom_percent": {"C 2p": 96, "N 2p": 2, "the rest": 2}, "shares_of_the_highest_filled_state_percent": {"C 2p": 97, "N 2p": 3}, "shares_of_the_lowest_empty_state_percent": {"C 2p": 95, "N 2p": 2, "the rest": 3}}, "ground_state": {"method": "r²SCAN+rVV10", "program": "our DFT code", "energy_above_hull_meV_per_atom": 292, "magnetic_order": "none"}, "notes_on_the_results": {"notes": ["The remaining notes are on the crystal's structure and ground state.", "Its volume ends 7% smaller than in the measured structure from which it began. The calculation leaves out thermal and zero-point expansion.", "In our tests on crystals of molecules, so narrow a gap in r²SCAN+rVV10 was typically 25 to 40% narrower than HSE06's, which may itself be too narrow."]}, "run_times": {"this_property": ["Our DFT code, r²SCAN+rVV10 single point with density of states (72 atoms, 84 k-points, 360-point k-mesh for the density of states): 4.6 min on 16 vCPUs (Intel Xeon)."]}}